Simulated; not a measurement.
{"material": "amorphous Ge₄₆Ga₁₂Sb₁₁Se₃₁", "nominal_atomic_percent": {"Ga": 12.0, "Ge": 46.0, "Sb": 11.0, "Se": 31.0}, "how_its_cells_were_made": "A learned potential (a NEP) cooled 6 melts of about 100 atoms (starting temperature 1200 K) at 0.7 K/ps, under 0.3 GPa, and another, PET-MAD, annealed them. VASP, in r²SCAN+rVV10 without spin, then relaxed each glass's atoms and volume at 0 K. The melts were cooled under a load, which was chosen to bring six trial glasses near their measured densities. So fast a quench leaves more disorder than a real glass has, and the composition may really crystallise or unmix.", "cell": "Number 6 of 6. One cell's values scatter about the glass's.", "atoms_in_the_cell": {"Ga": 13, "Ge": 47, "Sb": 11, "Se": 32}, "structure": {"method": "A learned potential's quench, last relaxed in r²SCAN+rVV10 by our DFT code.", "cubic_cell_side_angstrom": 13.907, "positions_angstrom": {"Ga": [[10.7, 1.46, 11.63], [11.71, 9.21, 4.49], [1.54, 12.65, 3.33], [0.29, 9.81, 0.79], [4.93, 0.52, 1.54], [3.78, 0.56, 7.47], [3.92, 10.45, 7.84], [5.07, 7.41, 11.6], [9.61, 12.27, 11.77], [9.1, 10.95, 6.46], [2.79, 6.41, 8.71], [4.45, 4.45, 6.15], [12.51, 10.16, 11.0]], "Ge": [[0.59, 0.96, 3.82], [1.53, 13.59, 7.52], [13.45, 5.28, 3.18], [12.56, 1.77, 2.48], [0.94, 4.14, 13.68], [2.34, 2.69, 4.13], [11.42, 2.06, 4.67], [6.86, 4.92, 0.8], [12.84, 3.89, 1.23], [1.58, 7.71, 12.13], [4.64, 1.82, 3.62], [7.44, 7.08, 13.48], [11.71, 5.21, 8.46], [8.66, 1.19, 2.18], [10.89, 0.12, 1.79], [4.66, 4.22, 13.9], [6.12, 3.55, 4.54], [8.13, 4.03, 8.72], [12.36, 7.48, 2.83], [6.82, 1.88, 8.61], [7.61, 9.29, 3.33], [8.45, 5.98, 7.05], [12.53, 12.18, 9.59], [10.48, 9.94, 0.59], [8.48, 2.34, 12.18], [2.84, 7.48, 0.36], [11.36, 11.13, 7.54], [8.71, 8.25, 1.38], [7.64, 0.47, 6.53], [11.73, 8.67, 7.9], [6.02, 9.19, 8.36], [10.52, 4.59, 0.65], [8.55, 3.09, 0.63], [5.15, 12.2, 4.29], [6.37, 7.34, 6.79], [11.35, 11.62, 2.64], [2.73, 5.17, 1.1], [5.29, 0.4, 5.55], [6.92, 0.85, 10.96], [3.25, 6.27, 5.04], [4.49, 1.04, 11.33], [1.95, 5.03, 3.39], [7.32, 11.74, 3.24], [12.02, 4.98, 10.96], [9.79, 4.9, 5.04], [0.45, 5.51, 11.61], [3.97, 1.88, 13.58]], "Sb": [[5.31, 7.82, 4.27], [1.14, 10.52, 4.9], [3.08, 12.67, 11.03], [10.06, 6.11, 12.43], [12.43, 4.38, 5.48], [13.28, 0.56, 6.21], [12.51, 11.81, 5.22], [10.0, 6.29, 2.66], [8.59, 2.36, 4.7], [7.24, 13.22, 1.0], [0.66, 0.07, 9.99]], "Se": [[5.0, 8.42, 13.82], [13.13, 8.21, 9.74], [10.21, 9.92, 11.84], [2.47, 3.02, 6.52], [12.7, 7.65, 6.06], [0.76, 10.04, 12.32], [13.68, 11.99, 1.56], [10.29, 3.14, 8.24], [8.1, 4.59, 11.22], [2.08, 7.5, 6.71], [3.08, 8.28, 10.32], [1.49, 11.07, 7.5], [4.68, 12.52, 8.98], [10.51, 13.56, 9.88], [4.38, 2.3, 9.19], [7.27, 12.47, 11.54], [5.12, 5.65, 8.18], [1.58, 1.81, 13.72], [1.37, 4.69, 9.56], [11.13, 13.53, 13.29], [6.9, 8.36, 10.44], [9.91, 7.1, 8.7], [4.24, 10.22, 5.33], [9.24, 8.9, 5.1], [9.04, 12.61, 4.7], [3.73, 12.33, 2.23], [12.67, 2.72, 11.49], [4.39, 5.1, 11.7], [12.35, 8.21, 0.49], [7.36, 11.15, 8.01], [1.92, 8.76, 2.14], [6.61, 5.48, 3.16]]}}, "density": {"method": "The volume that VASP's r²SCAN+rVV10 gave after the learned potential's quench.", "known_error": "It was about 4% under the measured density in 32 chalcogenide glasses and films.", "g_per_cm3": 5.05}, "thermal_conductivity": {"method": "Calculated by the harmonic theory of Allen and Feldman, in r²SCAN+rVV10 without spin, by our plane-wave PAW DFT code. That relaxed the cell's atoms again at its volume, to 0.003 eV/Å, and found its force constants by perturbation theory, at 420 eV and Γ. They were interpolated to 4×4×4 wavevectors. The long-ranged forces of the Born charges are left out in this cell, where the filled and empty levels at that k-point, which may be a defect's, lie within 0.5 eV, and the levels there are smeared by 0.05 eV. A mode's diffusivity sums its couplings to the others by the heat flux, and we gave that sum's delta function a Gaussian's standard deviation of 0.47 meV, which is four spacings of the lower half of the modes. The modes have Bose–Einstein statistics, and the structure is frozen at every temperature. Anharmonicity, the long free paths of sound waves, any electrons' heat and a film's interfaces are left out.", "known_error": "It usually reads low, and it failed its check on changes. For about 35 chalcogenide glasses and films at room temperature, it gave a median of about 0.75 of the measured value, and 0.6 to 1.15 for eight in ten. Most bulk selenides read about 0.7, as did Ge₂Sb₂Te₅, the best-measured film, while one laboratory's films and two Te-rich glasses mostly read high. It followed the changes among bulk Ge–Ga–Se glasses, but among like tellurides it did worse than assuming none. Other temperatures are unchecked, and many such glasses soften or crystallise below 600 K.", "at_300_k_w_per_m_k": 0.218, "along_x_y_and_z_at_300_k_w_per_m_k": [0.237, 0.205, 0.212], "by_temperature_w_per_m_k": {"100 K": 0.19, "150 K": 0.206, "200 K": 0.213, "250 K": 0.216, "300 K": 0.218, "400 K": 0.22, "500 K": 0.221, "600 K": 0.221}}, "run_times": ["r²SCAN+rVV10 relaxation, perturbation theory and Allen–Feldman sums in our DFT code (103 atoms): 3,327 s on 16 vCPUs (AMD EPYC)."]}